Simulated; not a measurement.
{"formula": "Bi2(SO4)3", "space_group": "C2/c", "property": "effective masses", "method": {"name": "r²SCAN without spin–orbit coupling or phonons, as the bare bands' conductivity masses, averaged over each edge's carriers at 300 K", "program": "The DFT code and BoltzTraP2 26.3.1"}, "notes": ["A carrier's mass is the harmonic mean over directions.", "The distance to the next band is the least at one k-point, among the states within 0.1 eV of the edge.", "Spin–orbit coupling on its heavy atoms can change the masses markedly.", "Coordinates of k are in the reciprocal axes of the conventional cell.", "The remaining notes are on the crystal's structure and ground state.", "A crystal with this formula and space group has been made, but this one began from another, predicted structure, and needn't have the same arrangement of atoms.", "With spin–orbit coupling a gap in r²SCAN is usually too narrow, so it needn't be nearer the real one than the gap without."], "caution": "Some of these results are doubtful; see the notes after them.", "values": {"electron_mass_mₑ": 1.2, "electron_masses_by_direction_mₑ": {"at 8° from a": 0.74, "along b": 1.1, "at 8° from the normal to the ab plane": 3.1}, "electron_density_of_states_mass_mₑ": 1.3, "effective_density_of_conduction_states_at_300_K_per_cm3": 3.8e+19, "conduction_bottom_at": "Γ", "distance_to_the_next_conduction_band_eV": 0.39, "hole_mass_mₑ": 3.3, "hole_masses_by_direction_mₑ": {"along b": 2.1, "at 13° from c": 3.4, "at 13° from the normal to the bc plane": 7.2}, "hole_density_of_states_mass_mₑ": 3.0, "effective_density_of_valence_states_at_300_K_per_cm3": 1.3e+20, "valence_top_at": "zone-boundary point k = (1, 0, 0)", "distance_to_the_next_valence_band_eV": 0.08}, "structure": {"cell": {"a": 15.853, "b": 9.142, "c": 8.698, "beta": 125.31}, "sites": [["Bi", "8f", 0.1162, 0.2584, 0.0415], ["S", "4e", 0, 0.4146, 0.25], ["S", "8f", 0.1555, 0.1113, 0.7481], ["O", "8f", 0.0692, 0.2155, 0.6932], ["O", "8f", 0.0711, 0.319, 0.2367], ["O", "8f", 0.0615, 0.4956, 0.9214], ["O", "8f", 0.1108, 0.0291, 0.1541], ["O", "8f", 0.2213, 0.1726, 0.6934], ["O", "8f", 0.2182, 0.0982, 0.9557]], "relaxed_in": "r²SCAN", "starting_structure": "a calculated one from the Materials Project"}, "ground_state": {"method": "r²SCAN", "program": "dft", "energy_above_hull_meV_per_atom": 24, "magnetic_order": "none"}, "notes_on_the_results": {"notes": ["The remaining notes are on the crystal's structure and ground state.", "The crystal's relaxation moved far from the starting structure.", "The crystal lies 24 meV per atom above another structure of this formula, one from the Materials Project in space group C2/c too but with its atoms arranged differently.", "Without spin–orbit coupling, a wide gap in r²SCAN of an oxide of Bi is typically within about 10% of the measured edge of absorption."], "on_the_method": {"known_error": "We have no test on bands as narrow as its holes', whose masses depend strongly on the functional, and whose real carriers often hop as small polarons."}}, "run_times": {"this_property": ["r²SCAN single point with band energies, 5 runs (34 atoms, 24 k-points): from 9 s (bands at 37 k-points) to 1.7 min (bands at 320 k-points) on 16 vCPUs, summing to 3.3 min.", "BoltzTraP2, band interpolation and Boltzmann transport (34 atoms, 12 bands, 481 irreducible k-points): 6 s on 4 vCPUs (AMD EPYC).", "Together these used 53 vCPU-minutes."]}}